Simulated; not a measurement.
{"formula": "C13H8BrClFNO", "space_group": "P-1", "property": "relaxed structure and formation energy", "method": {"name": "r²SCAN+rVV10", "program": "dft", "known_error": "On molecular and organic crystals with hydrogen in our tests, none with a Hubbard U, it put 14 formation energies 0.1 eV per atom below their measured enthalpies, and made volumes 5% too small, on average. Its competing phases and elements may have used any of our builds. Put on one zero, their energies agreed within 0.13 meV per atom in nine of ten, but about one magnetic run in fifty ended in another state."}, "notes": ["The hull is built from a list of measured and predicted phases of these elements, in the same method. Most of those were relaxed by a learned potential and then loosely by DFT, which in a few left the potential's cell as it was.", "The formation energy leaves out zero-point energy, which matters with so much hydrogen.", "The cohesive energy is relative to free atoms, and not to free molecules.", "An organic compound can lie far above the hull and still keep, since its bonds change only over high barriers.", "The groups are judged by their atoms' distances, and leave out bonds to metals.", "A label such as C1 counts that element's sites, in the structure's order.", "Our list of phases has no other structure of this formula, so none was compared.", "In a crystal of molecules, the gap in r²SCAN+rVV10 was typically 35 to 45% narrower than by G₀W₀ in our tests."], "values": {"formation_energy_eV_per_atom": -0.142, "energy_above_hull_meV_per_atom": 312, "cohesive_energy_eV_per_atom": 5.15, "band_gap_eV": 2.31, "gap_is_direct": false, "least_direct_gap_eV": 2.36, "density_g_per_cm3": 1.86, "volume_Å3_per_atom": 11.28, "magnetic_order": "none", "covalent_groups_of_non_metals_per_formula_unit": {"C13H8BrClFNO": 1}, "dimensions_of_bonding": 0, "is_polar": false, "nearest_neighbours_Å": {"H–O": 1.03, "C–H": 1.08, "C–N": 1.29, "C–O": 1.33, "C–F": 1.35, "C–C": 1.38, "C–Cl": 1.74, "C–Br": 1.89}, "neighbours": {"C1, C2, C8, C10, C12 and C13": "1 H at 1.08 Å and 2 C at 1.38 to 1.40 Å (C–C–C 118 to 121°)", "C3": "2 C at 1.38 and 1.40 Å (122° apart) and 1 Br at 1.89 Å", "C4": "2 C at 1.38 and 1.39 Å (121° apart) and 1 Cl at 1.74 Å", "C5": "3 C (1 at 1.40, 1 at 1.42 and 1 at 1.44 Å)", "C6": "1 O at 1.33 Å and 2 C at 1.40 and 1.42 Å", "C7": "1 H at 1.09 Å, 1 N at 1.29 Å and 1 C at 1.44 Å (N–C–C 121°)", "C9": "1 F at 1.35 Å and 2 C at 1.38 and 1.39 Å", "C11": "1 N at 1.40 Å and 2 C at 1.40 Å", "H1, H2, H3, H4, H6, H7 and H8": "1 C at 1.08 to 1.09 Å", "H5": "1 O at 1.03 Å, facing 1 N at 1.59 Å (O–H···N 151°)", "O": "1 H at 1.03 Å and 1 C at 1.33 Å", "N": "2 C at 1.29 and 1.40 Å (123° apart)", "Br": "1 C at 1.89 Å", "Cl": "1 C at 1.74 Å", "F": "1 C at 1.35 Å"}, "lowest_mixture_of_other_formulas": [{"formula": "C", "share_of_atoms": 0.5}, {"formula": "NH4Br", "space_group": "P-43m", "share_of_atoms": 0.231, "formation_energy_eV_per_atom": -0.6, "structure_is_from": "the Materials Project"}, {"formula": "(H3O)Cl", "space_group": "R3m", "share_of_atoms": 0.192, "formation_energy_eV_per_atom": -0.969, "structure_is_from": "the Materials Project"}, {"formula": "HF", "space_group": "Cmc2_1", "share_of_atoms": 0.077, "formation_energy_eV_per_atom": -1.678, "structure_is_from": "our own calculations"}], "energy_above_that_mixture_meV_per_atom": 312}, "structure": {"cell": {"a": 8.007, "b": 8.548, "c": 10.685, "alpha": 68.55, "beta": 68.58, "gamma": 62.59}, "sites": [["C", "2i", -0.0037, 0.3179, 0.4259], ["C", "2i", 0.047, 0.6638, 0.7921], ["C", "2i", 0.0784, 0.1572, 0.2157], ["C", "2i", 0.0856, 0.5849, 0.6863], ["C", "2i", 0.126, 0.1375, 0.4325], ["C", "2i", 0.1702, 0.0545, 0.3251], ["C", "2i", 0.2141, 0.0371, 0.5485], ["C", "2i", 0.3476, 0.5223, 0.2367], ["C", "2i", 0.35, 0.4446, 0.1427], ["C", "2i", 0.4323, 0.8444, 0.7616], ["C", "2i", 0.436, 0.7725, 0.6614], ["C", "2i", 0.4547, 0.4119, 0.3351], ["C", "2i", 0.4599, 0.2641, 0.1402], ["H", "2i", 0.0376, 0.6205, 0.4909], ["H", "2i", 0.1147, 0.5867, 0.8783], ["H", "2i", 0.1671, 0.1065, 0.6306], ["H", "2i", 0.2647, 0.6654, 0.2326], ["H", "2i", 0.3419, 0.8408, 0.4159], ["H", "2i", 0.3498, 0.9865, 0.7617], ["H", "2i", 0.4545, 0.4677, 0.4113], ["H", "2i", 0.4589, 0.21, 0.0633], ["O", "2i", 0.2942, 0.8846, 0.3275], ["N", "2i", 0.3415, 0.8737, 0.5534], ["Br", "2i", 0.1282, 0.0456, 0.0756], ["Cl", "2i", 0.241, 0.359, 0.6988], ["F", "2i", 0.2403, 0.5488, 0.05]], "relaxed_in": "r²SCAN+rVV10", "before_relaxation": {"source": "a measured one from the Crystallography Open Database", "space_group": "P-1", "cell": {"a": 8.227, "b": 8.657, "c": 10.888, "alpha": 69.55, "beta": 70.82, "gamma": 62.34}, "sites": [["C", "2i", 0.0023, 0.3112, 0.4221], ["C", "2i", 0.0468, 0.6735, 0.7878], ["C", "2i", 0.0763, 0.1506, 0.2208], ["C", "2i", 0.082, 0.595, 0.6861], ["C", "2i", 0.1285, 0.1335, 0.4301], ["C", "2i", 0.1679, 0.0504, 0.3282], ["C", "2i", 0.2199, 0.0356, 0.5448], ["C", "2i", 0.3513, 0.507, 0.2347], ["C", "2i", 0.3576, 0.429, 0.1434], ["C", "2i", 0.4321, 0.8531, 0.7571], ["C", "2i", 0.4373, 0.7788, 0.6611], ["C", "2i", 0.4551, 0.4013, 0.3333], ["C", "2i", 0.4637, 0.2527, 0.144], ["H", "2i", 0.0248, 0.6338, 0.5098], ["H", "2i", 0.1053, 0.6086, 0.8607], ["H", "2i", 0.1883, 0.0914, 0.6134], ["H", "2i", 0.2789, 0.6284, 0.2308], ["H", "2i", 0.343, 0.8429, 0.393], ["H", "2i", 0.3588, 0.9739, 0.7552], ["H", "2i", 0.4523, 0.4521, 0.3968], ["H", "2i", 0.4662, 0.204, 0.0792], ["O", "2i", 0.288, 0.8806, 0.3312], ["N", "2i", 0.3419, 0.8757, 0.5529], ["Br", "2i", 0.1224, 0.0401, 0.085], ["Cl", "2i", 0.2374, 0.3715, 0.6981], ["F", "2i", 0.2529, 0.5312, 0.0483]]}}, "measured": ["Measured at an unlisted temperature: a = 8.227 Å, b = 8.657 Å, c = 10.888 Å, α = 69.55°, β = 70.82° and γ = 62.34° (Puthilibai et al., Acta Crystallographica E, 2008; COD 2218737). The relaxed volume is 6.9% smaller. In the measured cell, the relaxed fractional coordinates put every atom but H within 0.15 Å of its measured place, and every H within 0.30 Å. A measured place of H is often rough, above all where it was found with X-rays, which hardly see H and put it too near the atom that it is bonded to."], "notes_on_the_results": {"notes": ["DFT reaches this structure both by itself and after a learned potential has taken the relaxation's first steps. No distortion of lower symmetry was looked for, except any that an order of spins or orbitals brings, so the crystal may be unstable against one.", "Its volume ends 7% smaller than in the measured structure from which it began. The calculation leaves out thermal and zero-point expansion.", "The strongest bonds, judged by their lengths, form separate C₁₃H₈ONBrClF groups, and the shortest contact between those is H–F at 2.26 Å. Between atoms other than H it is C–F at 3.17 Å.", "The formation energy is relative to graphite, H₂ molecules, O₂ molecules, N₂ molecules, solid Br₂, Cl₂ molecules and F₂ molecules.", "No moments survive from a start with parallel spins.", "The band gap is indirect, from a point near k = (−0.19, 0.35, 0.13) to the zone-boundary point k = (0, 0, 0.5). The least direct gap lies at a point near k = (−0.12, 0.45, 0.09). Here k is in the reciprocal axes of the conventional cell."]}, "run_times": {"relaxation_and_ground_state": ["The learned potential PET-MAD, first guess at the structure, which DFT may not use (52 atoms): 20 s on 4 vCPUs (Intel Xeon).", "r²SCAN+rVV10 single point, 2 runs (52 atoms, 18 k-points, spin-polarised): 10 to 12 s each on 16 vCPUs (AMD EPYC).", "r²SCAN+rVV10 relaxation, 5 runs (52 atoms): from 12 s (12 k-points, 8 steps) to 57 s (80 k-points, 2 steps) on 16 vCPUs, summing to 2.5 min.", "r²SCAN+rVV10 single point with band energies, 3 runs (52 atoms, 3×3×3 k-mesh): from 16 s (bands at 30 k-points) to 32 s (bands at 97 k-points) on 16 vCPUs, summing to 65 s.", "Together these used 64 vCPU-minutes."]}}